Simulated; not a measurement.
{"material": "amorphous SiO₂/largely crystalline HfO₂ with an oxide layer of 75% Ti and 25% Sn", "family": "dipole layers between amorphous silica and largely crystalline hafnia", "design": {"dopant": "Sn", "codopant": "Ti", "share": 75}, "added_cations_1e14_per_cm2": {"Sn": 1.81, "Ti": 5.44}, "method": "Learned potentials made this structure. NEP89 quenched the two films, and PET-MAD relaxed them, and then, with every mass set to 25 u, melted the middle of the stack at 5000 K, held it at 3200 K for 4.5 ps, cooled it to 1400 K in 9 ps and then to 100 K, and relaxed it. r²SCAN at 500 eV (PAW, Γ point, dipole correction) then relaxed it for up to 12 steps, towards 0.12 eV/Å. Atoms tagged 0 stayed where the potentials put them, and those tagged 2 moved as one body. The undoped stacks' and crystalline oxides' values were calculated beforehand in the DFT code, with the same PAW files. A threshold shift is the vacuum step of a blank, which is the same stack with a layer of HfO₂, less this stack's.", "check_against_measurements": "This method missed its check: for six elements, differences between mean shifts were 0.32 V off, where 0.25 was allowed and predicting no change gives 0.44. That supports a large change's direction, and not its size. The other quantities are unchecked. No measured shift was compared for Sn. Measured with Ti alone, in other stacks: about +0.25 V for 1 nm of its oxide (Maeng et al., Applied Physics Letters 96, 082905, 2010).", "limits": "There is no silicon channel, gate metal or fixed charge, and the layer was put at the interface by hand. The potentials have no explicit long-range electrostatics. PET-MAD's energies favour large dipoles more than r²SCAN's do, so it probably exaggerates differences between layers. The slab's free faces can set its gap. The melt's height is fixed by an assumed volume for each oxide, which the added thickness mostly repeats.", "note": "This is one small glass. Its step scatters from glass to glass by 0.6 to 1.2 V, depending on the layer, so only the mean of many is a prediction. A state's shares are as the DFT code divides it among the atoms, and another division would give other shares.", "zero_of_the_shifts": "The blank only adds HfO₂ to HfO₂, which should shift nothing, yet its vacuum step lies 0.26 ± 0.05 V from that of the stack with no layer, for an unknown cause. So the zero of these shifts is unsure by about that much, and those from the blank were mostly more negative than the measured ones. This layer's mean shift is negative from the blank and positive from the stack with no layer, so the calculation doesn't show which way it moves a threshold.", "threshold_shift_of_all_cells_V": {"mean": -0.15, "standard_error": 0.065, "cells": 123, "mean_from_the_stack_with_no_layer": 0.126}, "r2SCAN": {"vacuum_step_hafnia_less_silica_eV": -1.498, "slab_gap_eV": 3.275, "highest_filled_state_shares": {"O": 0.93, "Si": 0.0, "Hf": 0.05, "Ti": 0.03, "Sn": 0.0}, "lowest_empty_state_shares": {"O": 0.41, "Si": 0.0, "Hf": 0.04, "Ti": 0.31, "Sn": 0.23}, "threshold_shift_V": -0.363, "largest_force_left_eV_per_angstrom": 0.166, "dopants": {"Sn": {"effective_coordination_number": 3.98, "oxygen_bond_angstrom": 1.955, "share_of_its_oxygens_on_Si": 0.14, "share_of_its_oxygens_on_Hf": 0.43}, "Ti": {"effective_coordination_number": 4.48, "oxygen_bond_angstrom": 1.884, "share_of_its_oxygens_on_Si": 0.14, "share_of_its_oxygens_on_Hf": 0.59}}, "Si_O_Si_bridges": 46, "oxygens_on_one_Si": 4, "O_O_bonds": 0}, "structure_from_the_learned_potentials": {"cell_angstrom": [10.5, 10.5, 29.0], "elements": "O O O O Si O Si O O O O O Si O O Si Si Si O Si Si O O O Si O Si O O Si O O O Si O O O O O Si Si O O Si O O O O O Si Si O O O O O O Si Si O Si O O O Si Si O O Si O O Si O Hf Hf O O O O O O O O O O O O Hf O O Hf Hf O O O Hf Hf O O Hf O Hf Hf O Hf Hf Hf Hf O O Hf O Hf O O O O O O O O O O Hf O O O O Hf Hf Hf Hf O O O O Hf O Hf O O Hf O O O O Ti O O O Ti Ti Sn O Sn Ti O Ti O O O O O O O O Ti O", "tags": "010011110010000101000110111100010010000011101100100010111111000110101101212112222211122112221222111211121121112222121111211121222112122222212111111111111111111111111111", "positions_angstrom": [[7.958, 3.794, 7.643], [6.092, 8.478, 10.045], [5.118, 6.359, 5.343], [9.864, 5.05, 6.092], [2.848, 9.813, 9.504], [0.757, 2.894, 9.773], [3.448, 4.168, 10.997], [6.292, 10.064, 12.092], [9.252, 0.925, 7.795], [0.346, 1.408, 5.662], [4.764, 3.404, 11.585], [6.62, 9.999, 7.657], [1.799, 3.466, 8.606], [5.679, 4.941, 7.432], [5.818, 0.955, 5.484], [1.273, 8.29, 11.546], [1.825, 1.175, 6.339], [5.982, 8.51, 11.677], [1.164, 7.209, 6.55], [4.845, 2.131, 6.035], [5.746, 4.946, 5.799], [6.484, 3.527, 9.684], [7.012, 2.178, 11.91], [1.703, 10.051, 6.345], [0.912, 1.404, 10.404], [4.602, 7.912, 12.298], [7.902, 6.205, 11.774], [6.919, 4.902, 11.806], [5.318, 7.782, 7.673], [0.31, 5.913, 7.124], [3.46, 8.271, 5.998], [2.403, 3.727, 12.164], [8.858, 8.914, 8.824], [5.643, 9.071, 8.606], [2.561, 9.031, 10.881], [2.117, 8.838, 8.424], [7.311, 4.863, 5.335], [4.976, 3.59, 5.283], [1.847, 2.175, 7.627], [2.095, 8.552, 6.825], [9.48, 7.494, 9.433], [0.413, 9.271, 12.493], [7.747, 0.495, 10.039], [9.296, 1.217, 6.165], [9.042, 5.83, 12.849], [3.148, 3.79, 9.443], [4.357, 10.012, 8.924], [9.771, 6.56, 8.15], [8.451, 6.581, 10.303], [6.4, 3.652, 8.116], [5.002, 7.804, 6.073], [8.697, 2.614, 5.589], [0.278, 7.727, 10.386], [8.28, 0.032, 5.616], [10.334, 0.275, 9.951], [8.773, 0.336, 12.49], [3.71, 5.776, 11.02], [8.988, 0.017, 9.099], [7.445, 0.639, 11.636], [2.001, 7.165, 12.454], [6.719, 10.214, 6.02], [3.318, 1.574, 5.761], [5.481, 2.404, 7.545], [0.717, 1.376, 12.023], [10.349, 0.251, 12.832], [8.514, 4.124, 6.147], [2.327, 0.809, 9.848], [6.064, 8.851, 5.395], [6.335, 3.496, 11.27], [7.122, 7.533, 12.283], [1.253, 4.799, 7.857], [3.551, 6.665, 12.387], [6.33, 2.532, 21.893], [7.95, 9.667, 19.79], [7.794, 2.529, 23.286], [4.267, 1.69, 18.376], [7.678, 3.837, 19.55], [1.076, 6.032, 21.896], [1.077, 9.536, 21.893], [1.079, 2.535, 21.903], [9.052, 9.545, 21.696], [3.84, 7.786, 23.652], [2.948, 3.414, 17.481], [7.628, 7.791, 20.225], [0.993, 2.63, 18.986], [6.647, 4.277, 23.715], [3.804, 9.546, 21.697], [1.004, 2.828, 16.985], [6.237, 2.661, 17.129], [3.839, 4.284, 23.663], [5.216, 7.78, 22.187], [7.799, 6.029, 23.285], [2.582, 6.64, 18.394], [1.402, 7.784, 23.705], [9.055, 2.533, 21.704], [5.21, 0.782, 22.185], [4.236, 5.928, 19.368], [0.636, 7.892, 19.958], [0.55, 0.746, 17.363], [10.461, 0.785, 22.188], [3.802, 5.618, 13.627], [2.56, 5.428, 16.645], [0.853, 9.847, 18.891], [6.652, 7.78, 23.711], [0.926, 5.912, 19.358], [4.146, 9.81, 19.508], [7.799, 9.533, 23.282], [2.892, 2.645, 19.61], [6.405, 6.132, 18.591], [2.889, 9.322, 17.974], [2.549, 6.032, 23.282], [6.326, 9.531, 21.897], [2.547, 2.533, 23.29], [9.086, 4.284, 23.659], [10.124, 4.465, 20.137], [1.395, 0.782, 23.714], [6.885, 5.494, 15.572], [4.504, 5.599, 17.229], [2.305, 1.529, 15.915], [4.99, 4.031, 19.978], [9.086, 0.781, 23.66], [0.833, 4.919, 17.529], [2.503, 4.661, 19.924], [8.062, 5.885, 19.773], [6.644, 0.782, 23.711], [2.428, 0.474, 19.826], [3.837, 0.785, 23.659], [1.398, 4.286, 23.717], [10.464, 7.785, 22.183], [6.144, 2.462, 19.16], [9.445, 7.756, 16.979], [10.463, 4.281, 22.191], [9.425, 6.412, 18.459], [9.054, 6.035, 21.699], [9.091, 7.786, 23.652], [3.806, 6.03, 21.699], [2.548, 9.536, 23.28], [3.804, 2.537, 21.705], [5.211, 4.278, 22.19], [5.366, 0.792, 20.223], [6.328, 6.028, 21.9], [9.413, 2.552, 19.504], [9.286, 9.286, 18.462], [8.601, 3.234, 14.682], [0.639, 8.853, 16.742], [7.786, 1.263, 19.301], [3.237, 8.565, 16.248], [4.875, 0.271, 16.184], [6.17, 9.656, 18.461], [4.637, 7.832, 20.025], [6.097, 6.526, 16.789], [4.087, 1.943, 16.426], [8.617, 5.201, 14.653], [2.53, 7.082, 15.626], [7.91, 2.199, 16.206], [3.091, 3.934, 13.89], [9.77, 6.42, 15.582], [6.304, 9.664, 16.652], [10.198, 0.655, 20.09], [5.075, 8.112, 16.227], [9.382, 2.802, 17.408], [7.494, 8.012, 16.614], [4.307, 3.007, 14.89], [2.577, 9.646, 15.001], [7.667, 0.267, 16.043], [10.486, 0.484, 14.432], [1.124, 10.456, 15.739], [1.79, 4.13, 15.162]]}, "structure_after_r2SCAN": {"cell_angstrom": [10.5, 10.5, 29.0], "elements": "O O O O Si O Si O O O O O Si O O Si Si Si O Si Si O O O Si O Si O O Si O O O Si O O O O O Si Si O O Si O O O O O Si Si O O O O O O Si Si O Si O O O Si Si O O Si O O Si O Hf Hf O O O O O O O O O O O O Hf O O Hf Hf O O O Hf Hf O O Hf O Hf Hf O Hf Hf Hf Hf O O Hf O Hf O O O O O O O O O O Hf O O O O Hf Hf Hf Hf O O O O Hf O Hf O O Hf O O O O Ti O O O Ti Ti Sn O Sn Ti O Ti O O O O O O O O Ti O", "tags": "010011110010000101000110111100010010000011101100100010111111000110101101212112222211122112221222111211121121112222121111211121222112122222212111111111111111111111111111", "positions_angstrom": [[7.958, 3.794, 7.643], [6.134, 8.535, 10.04], [5.118, 6.359, 5.343], [9.864, 5.05, 6.092], [2.844, 9.832, 9.49], [0.736, 2.891, 9.74], [3.493, 4.29, 11.013], [6.378, 10.116, 12.096], [9.252, 0.925, 7.795], [0.346, 1.408, 5.662], [4.828, 3.558, 11.586], [6.62, 9.999, 7.657], [1.799, 3.466, 8.606], [5.679, 4.941, 7.432], [5.818, 0.955, 5.484], [1.213, 8.334, 11.538], [1.825, 1.175, 6.339], [5.995, 8.59, 11.664], [1.164, 7.209, 6.55], [4.845, 2.131, 6.035], [5.746, 4.946, 5.799], [6.504, 3.563, 9.685], [7.032, 2.226, 11.918], [1.703, 10.051, 6.345], [0.948, 1.403, 10.349], [4.559, 8.099, 12.224], [7.935, 6.296, 11.735], [7.102, 4.908, 11.837], [5.318, 7.782, 7.673], [0.31, 5.913, 7.124], [3.46, 8.271, 5.998], [2.475, 3.904, 12.229], [8.858, 8.914, 8.824], [5.643, 9.071, 8.606], [2.48, 9.102, 10.87], [2.117, 8.838, 8.424], [7.311, 4.863, 5.335], [4.976, 3.59, 5.283], [1.847, 2.175, 7.627], [2.095, 8.552, 6.825], [9.456, 7.5, 9.417], [0.376, 9.32, 12.503], [7.842, 0.532, 10.079], [9.296, 1.217, 6.165], [9.238, 6.218, 12.674], [3.118, 3.829, 9.49], [4.357, 10.012, 8.924], [9.771, 6.56, 8.15], [8.344, 6.645, 10.218], [6.4, 3.652, 8.116], [5.002, 7.804, 6.073], [8.697, 2.614, 5.589], [0.229, 7.73, 10.395], [8.28, 0.032, 5.616], [10.41, 0.236, 9.905], [8.838, 0.465, 12.568], [3.735, 5.902, 10.985], [9.028, 0.011, 9.101], [7.519, 0.706, 11.667], [1.974, 7.222, 12.424], [6.719, 10.214, 6.02], [3.318, 1.574, 5.761], [5.481, 2.404, 7.545], [0.796, 1.404, 11.959], [10.429, 0.338, 12.833], [8.514, 4.124, 6.147], [2.375, 0.855, 9.79], [6.064, 8.851, 5.395], [6.404, 3.569, 11.278], [7.058, 7.545, 12.286], [1.253, 4.799, 7.857], [3.55, 6.821, 12.339], [6.803, 3.626, 21.739], [8.537, 10.785, 19.603], [8.268, 3.623, 23.132], [4.716, 2.692, 18.262], [8.15, 4.934, 19.397], [1.55, 7.126, 21.743], [1.551, 10.63, 21.739], [1.553, 3.629, 21.749], [9.526, 10.639, 21.542], [4.314, 8.88, 23.498], [3.29, 4.229, 17.264], [8.183, 8.895, 20.026], [1.389, 3.676, 18.834], [7.12, 5.371, 23.561], [4.278, 10.64, 21.543], [1.346, 3.751, 16.774], [6.673, 3.665, 17.02], [4.313, 5.378, 23.509], [5.69, 8.874, 22.033], [8.273, 7.123, 23.131], [3.072, 7.715, 17.985], [1.876, 8.879, 23.551], [9.529, 3.627, 21.55], [5.684, 1.876, 22.031], [4.697, 6.994, 19.174], [1.122, 8.942, 19.768], [1.191, 1.689, 17.163], [10.934, 1.879, 22.034], [3.875, 5.851, 13.598], [3.057, 6.224, 16.367], [1.37, 10.857, 18.789], [7.126, 8.874, 23.557], [1.399, 6.965, 19.062], [4.653, 10.886, 19.39], [8.273, 10.628, 23.128], [3.288, 3.648, 19.437], [6.843, 7.205, 18.478], [3.317, 10.359, 18.006], [3.023, 7.126, 23.128], [6.8, 10.625, 21.743], [3.021, 3.627, 23.137], [9.56, 5.378, 23.505], [10.599, 5.599, 19.957], [1.869, 1.876, 23.56], [7.42, 6.389, 15.54], [4.982, 6.418, 17.093], [2.639, 2.546, 15.357], [5.467, 5.142, 19.836], [9.56, 1.875, 23.506], [1.3, 5.916, 17.313], [2.983, 5.777, 19.631], [8.571, 6.992, 19.602], [7.117, 1.876, 23.557], [2.882, 1.596, 19.749], [4.311, 1.879, 23.505], [1.872, 5.38, 23.563], [10.938, 8.879, 22.03], [6.596, 3.552, 19.044], [9.88, 8.83, 16.728], [10.937, 5.376, 22.037], [9.884, 7.497, 18.199], [9.527, 7.129, 21.546], [9.565, 8.88, 23.499], [4.28, 7.124, 21.545], [3.022, 10.631, 23.127], [4.278, 3.631, 21.551], [5.685, 5.372, 22.036], [5.846, 1.897, 20.09], [6.802, 7.122, 21.746], [9.866, 3.639, 19.387], [9.802, 10.365, 18.207], [9.188, 4.092, 14.701], [1.264, 9.706, 16.675], [8.233, 2.349, 19.174], [3.456, 9.223, 16.37], [5.364, 1.245, 16.057], [6.663, 10.716, 18.377], [5.096, 8.895, 19.868], [6.525, 7.452, 16.681], [4.5, 2.811, 16.308], [9.13, 6.058, 14.607], [3.024, 7.858, 15.322], [8.309, 3.091, 16.135], [3.152, 4.158, 13.949], [10.186, 7.506, 15.301], [6.71, 10.573, 16.585], [10.614, 1.683, 19.924], [5.379, 9.032, 16.406], [9.804, 3.71, 17.309], [7.885, 8.986, 16.436], [4.761, 3.854, 14.864], [3.167, 10.481, 15.099], [8.113, 1.169, 15.988], [10.754, 0.685, 14.385], [1.658, 11.304, 15.55], [1.911, 4.942, 15.074]]}, "run_times": ["melt and quench of 2 cells with the learned potential PET-MAD, 64 runs (168 atoms): 2,200 to 5,316 s each on 4 vCPUs (AMD EPYC, Intel Xeon).", "r²SCAN relaxation, 128 runs (168 atoms): 105 to 1,274 s each on 16 vCPUs (AMD EPYC, Intel Xeon).", "HSE06 single point, 4 runs (168 atoms): 670 to 1,073 s each on 16 vCPUs (AMD EPYC, Intel Xeon)."]}